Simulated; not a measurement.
{"formula": "V3O5", "space_group": "P-1", "property": "magnetic ground state among collinear orders", "method": {"name": "r²SCAN+U (U = 1 eV on V)", "program": "dft", "known_error": "On oxides and halides with a U in our tests, it told rightly whether a magnet has a net moment or is an antiferromagnet in 158 of 184, missed measured ordered moments by 0.3 μB on average, and gave an order to 10 of 11 that really have none. Its competing phases and elements may have used one too. Put on one zero, their energies agreed within 0.13 meV per atom in nine of ten, but about one magnetic run in fifty ended in another state."}, "notes": ["The moments are spins alone, and a site's is that within a sphere whose radius is about 0.4 of its atom's shortest bond.", "A label such as V4 counts that element's sites, in the structure's order.", "In our tests on oxides, the gap in r²SCAN with a U missed measured ones by 0.5 eV on average, and was about as often too wide as too narrow.", "With a U, an order of the d orbitals can distort a crystal far more than it really does."], "caution": "Some of these results are doubtful; see the notes after them.", "structure": {"cell": {"a": 5.086, "b": 5.62, "c": 6.948, "alpha": 108.93, "beta": 90.8, "gamma": 116.69}, "sites": [["V", "1a", 0, 0, 0], ["V", "1b", 0, 0, 0.5], ["V", "2i", 0.3618, 0.733, 0.2758], ["V", "2i", 0.3721, 0.738, 0.7768], ["O", "2i", 0.0502, 0.3957, 0.1647], ["O", "2i", 0.1925, 0.9921, 0.2485], ["O", "2i", 0.2674, 0.8334, 0.5515], ["O", "2i", 0.3471, 0.3728, 0.6613], ["O", "2i", 0.4168, 0.1532, 0.939]], "relaxed_in": "r²SCAN+U (U = 1 eV on V)", "starting_structure": "a calculated one from the Open Quantum Materials Database"}, "values": {"magnetic_order": "ferromagnetic", "kind_of_order_is_decided_in_this_method": true, "net_moment_μB_per_formula_unit": 5.0, "magnetisation_T": 0.71, "site_moments_μB": {"V4": 1.44, "V3": 0.92, "V1": 1.53, "V2": 1.52, "O4": -0.03, "O1": -0.08}, "list_of_orders_from_another_structure_or_filling": [{"order": "parallel spins", "energy_meV_per_magnetic_atom": 0}, {"order": "spins opposed in none of the V–V pairs at 2.81 Å, half at 2.99 Å, half at 3.01 Å, none at 3.48 Å, half at 3.69 Å and half at 3.72 Å", "energy_meV_per_magnetic_atom": 17.8}, {"order": "spins opposed in all of the V–V pairs at 2.81 Å, all at 2.99 Å, half at 3.01 Å, 1/5 at 3.48 Å, none at 3.69 Å and 2/3 at 3.72 Å", "energy_meV_per_magnetic_atom": 31}, {"order": "spins opposed in none of the V–V pairs at 2.81 Å, all at 2.99 Å, all at 3.01 Å, 2/5 at 3.48 Å, all at 3.69 Å and all at 3.72 Å", "energy_meV_per_magnetic_atom": 33}]}, "measured": ["The measured magnetic order is antiferromagnetic, at low temperature, for the crystal whose published structure has space group P2/c (quoted by Hu et al., Chemical Reviews, 2023).", "The measured ordered moment of its V atoms is 1.28 μB, the largest among four V sites, at 1.5 K, by neutron diffraction, on a powder, for the crystal whose published structure has space group P2/c (Aguilar-Maldonado et al., Chemistry of Materials, 2022).", "A real order can be non-collinear, or repeat over a longer distance than any of the few arrangements that are calculated.", "An ordered moment that is measured by neutrons includes the orbital part, and in an antiferromagnet is lowered by zero-point fluctuations of the spins, while a calculated one is the spin within a sphere."], "ground_state": {"method": "r²SCAN+U", "program": "dft", "energy_above_hull_meV_per_atom": 0}, "notes_on_the_results": {"notes": ["By their coarse meshes of k-points, the list's energies can be several meV off.", "The runs in the list of orders had another structure, spin state or filling of the orbitals than the ground state, so their energies don't measure the coupling of its spins.", "The crystal's relaxation began in space group P2_1/c with 32 atoms in the primitive cell, and didn't keep that symmetry.", "The pairs that O bridges at over 140° are V–O–V at 3.76 Å (141°).", "This is the lowest state found from 46 collinear starts. The list's distances and energies, per V, are from rougher runs with fewer k-points, on one structure close to the final one. With the two compared states relaxed and with the full k-points, the best other state of short period (spins opposed in all of the pairs at 2.81 Å, none at 2.99 Å, half at 3.01 Å, 1/5 at 3.48 Å, all at 3.69 Å and 1/3 at 3.72 Å) lies 10.9 meV per V higher. An order that turns over less often, as with two layers up and two down, lies closer to parallel spins, at +8.5 meV per V with the full k-points, but isn't counted as the best other state. The list leaves out further states, from +33 up.", "Parallel spins gain 34 meV per V by a distortion that changes the crystal's symmetry, to which an opposed order led, and the comparison allows for that.", "The electrons with a U may settle in several states, and this is the lowest that a search found in this cell. The orbitals with a U have less symmetry than the starting structure, and the atoms were free to follow."]}}